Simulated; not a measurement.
{"formula": "In(SeO3)F", "space_group": "P2_1/m", "property": "large polarons", "method": {"name": "r²SCAN, by Fröhlich's model and Feynman's solution of it, from the band masses, the Born charges and the vibrations at Γ", "program": "dft", "known_error": "In our tests on six simple semiconductors and halides, the electrons' coupling lay within 20% of the value that follows from measurements in five (listed by Devreese, arXiv:cond-mat/0004497) and was half of it in CuCl (whose measured phonon we took from memory), and holes, edges of d or f bands and compounds of Pb, Bi or Po weren't tested."}, "notes": ["Spin–orbit coupling is left out. Where an edge is made of the levels of In or Se, other than s levels, it can change that carrier's mass severalfold, and the other values change with the mass.", "Masses are in electron masses, at the polar phonons' energy from each band edge, and α is the Fröhlich coupling. The model leaves out short-range forces, which can trap a carrier whatever its α.", "Here k is in the reciprocal vectors of the cell that is given.", "The remaining notes are on the crystal's structure and ground state.", "The gap in r²SCAN is typically 20 to 30% too narrow, by our tests."], "structure": {"cell": {"a": 4.235, "b": 6.757, "c": 6.336, "beta": 95.54}, "sites": [["In", "2e", 0.0451, 0.25, 0.1266], ["Se", "2e", 0.8296, 0.25, 0.637], ["O", "2e", 0.1155, 0.25, 0.4714], ["O", "4f", 0.0421, 0.5722, 0.1787], ["F", "2e", 0.5433, 0.25, 0.1364]], "relaxed_in": "r²SCAN", "starting_structure": "a calculated one, made by putting other elements into a structure from the Materials Project or the Crystallography Open Database and relaxing it with the learned potential PET-OMat"}, "values": {"electron_frohlich_coupling": 2.61, "electron_polaron_binding_meV": 137, "electron_polaron_mass_m_e": 1.1, "hole_frohlich_coupling": 4.73, "hole_polaron_binding_meV": 259, "hole_polaron_mass_m_e": null, "mean_longitudinal_polar_phonon_meV": 51}, "ground_state": {"method": "r²SCAN", "program": "dft", "energy_above_hull_meV_per_atom": 10, "magnetic_order": "none"}, "notes_on_the_results": {"notes": ["ε∞ is 3.09 and ε₀ is 7.85, and 1/ε∞ − 1/ε₀, as a mean over directions, is 0.193. The longitudinal polar modes that screen most lie between 24 and 105 meV. One mean stands for them only roughly.", "Electrons, at Γ: the conductivity mass is 0.60, and α uses ⟨√m⟩² = 0.63. Summed over the polar modes, α is 2.61, and with a mean phonon of 51 meV the length √(ħ/2mω) is 10.9 Å. The polaron is bound by 137 meV, and its mass is 1.1. By direction and band, the masses run from about 0.40 to 1.4 or more, so one mass stands for them only roughly.", "Holes, at a point near k = (0.5, 0.24, −0.5): the conductivity mass is 1.7, and α uses ⟨√m⟩² = 2.0. Summed over the polar modes, α is 4.73, and with a mean phonon of 51 meV the length √(ħ/2mω) is 6.0 Å. The polaron is bound by 259 meV, and its mass is 8.3. With the band's anisotropy, the coupling adds to the polaron's mass, to first order, as α = 6.20 would in a round band. By direction and band, the masses run from about 0.74 to 7.1 or more, so one mass stands for them only roughly. The polaron's mass counts as no value, since at so strong a coupling it rises steeply with any error in α, and the carrier may trap itself.", "Each band within 0.12 eV of an edge is calculated out to 0.4 Å⁻¹ from it, and interpolated smoothly between the calculated directions. The conductivity mass is from the carriers' mean squared speed in those bands, by Boltzmann's weights. Their kT is set to two fifths of the phonons' energy, so that a parabolic band's current would be carried at that energy.", "For the coupling and the range of masses, a band is taken as a parabola in each direction, which understates α and the polaron's mass where it flattens further out. Where it doesn't reach the phonons' energy, the parabola is fitted where it comes nearest to that, and is rough. In the coupling, a split-off band counts by its Boltzmann factor at 300 K, or is left out if it's over 0.04 eV away and flat in some direction. A polaron's mass is the conductivity mass times the factor that Feynman's whole solution gives for the ellipsoid that best fits its band.", "The remaining notes are on the crystal's structure and ground state.", "The crystal lies 10 meV per atom above another structure of this formula, one from OQMD in space group P-1."]}, "run_times": {"this_property": ["r²SCAN DFPT Γ-point phonons, permittivity and Born charges with their ground state (12 atoms, 48 k-points, further k-points of its own for the field's response): 13 s on 16 vCPUs (AMD EPYC).", "r²SCAN single point with band energies, 2 runs (12 atoms, 48 k-points): 8 s (bands at 105 k-points) and 11 s (bands at 196 k-points) on 16 vCPUs (Intel Xeon).", "Together these used 8.5 vCPU-minutes."]}}